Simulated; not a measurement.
{"formula": "IrGe", "space_group": "Pnma", "property": "plasma frequency and Fermi velocity", "method": {"name": "r²SCAN", "program": "The DFT code and BoltzTraP2 26.3.1", "known_error": "In our tests on 28 metals, its plasma frequencies missed the measured ones by 13% in the median and were mostly too high, most of all in the magnets Fe and FeSn, at 1.7 and 2.6 times the measured."}, "notes": ["BoltzTraP2 interpolated the bands from 702 irreducible k-points. The sums over the Fermi surface are at 300 K, without spin–orbit coupling. The plasma frequency is Drude's, unscreened. All electrons are taken to have one mean free path λ, which isn't calculated. Correlations that make electrons heavier are left out."], "caution": "The crystal's structure or ground state is in some doubt; see the notes after the results.", "structure": {"cell": {"a": 5.573, "b": 3.562, "c": 6.294}, "sites": [["Ir", "4c", 0.0014, 0.25, 0.2093], ["Ge", "4c", 0.193, 0.25, 0.5772]], "relaxed_in": "r²SCAN", "starting_structure": "a measured one from the Crystallography Open Database"}, "values": {"plasma_frequency_eV": 5.03, "rms_fermi_velocity_1e5_m_per_s": 5.45, "resistivity_times_mean_free_path_1e-16_ohm_m2": 11.4, "lowest_plasma_frequency_eV": 3.6, "highest_plasma_frequency_eV": 6.32, "resistivity_times_mean_free_path_along_best_axis_1e-16_ohm_m2": 7.81, "resistivity_times_mean_free_path_along_worst_axis_1e-16_ohm_m2": 18.7}, "ground_state": {"method": "r²SCAN", "program": "dft", "energy_above_hull_meV_per_atom": 0, "magnetic_order": "none"}, "notes_on_the_results": {"notes": ["The plasma frequency is 6.32 eV along b, 4.82 along c and 3.60 along a, with a root mean square of 5.03.", "The resistivity times λ is 7.81 × 10⁻¹⁶ Ω m² along b, 12.3 along c and 18.7 along a, with a harmonic mean of 11.4.", "The remaining notes are on the crystal's structure and ground state.", "Learned potentials relaxed some other structures of this formula and put them higher, and DFT didn't calculate them, so one may still be lower."]}, "run_times": {"this_property": ["r²SCAN single point with band energies (8 atoms, 360 k-points, bands at 112 k-points): 30 s on 4 vCPUs (Intel Xeon).", "r²SCAN single point with band energies, 4 runs (8 atoms, 360 k-points): from 10 s (bands at 320 k-points) to 17 s (bands at 702 k-points) on 16 vCPUs, summing to 49 s.", "BoltzTraP2, band interpolation and Boltzmann transport, 3 runs (8 atoms, 4 bands): from 7 s (112 irreducible k-points) to 10 s (702 irreducible k-points) on 4 vCPUs (AMD EPYC), summing to 25 s.", "Together these used 17 vCPU-minutes."]}}